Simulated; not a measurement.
{"material": "Rh(111) on CaO(110) (rock salt structure)", "family": "metal films on oxides and halides", "design": {"metal": "Rh(111)", "substrate": "CaO(110)"}, "interface": "Rh(111) on CaO(110) (rock salt structure)", "metal_structure": "fcc", "model": "A clean film on a clean face, at 0 K. It is strained to a common cell with at least six of its atoms to a layer, and never to a smaller one or a multiple of that, even where the two lattices match, so it usually meets the face at many different sites. The work of adhesion is the work to part them, or twice the metal's surface energy if that is less. The contact angle follows from it by the Young–Dupré equation.", "method": "r²SCAN+rVV10 with PAW at 450 eV, in the DFT code. The learned potential PET-MAD searched for the face's reconstruction and the film's placing, and DFT relaxed the lowest that it found, with the ceramic's lower half held and the film's outer layers rigid. There is no dipole correction. Each material's crystal and surface energy, and an insulator's band edges, were calculated once beforehand, and aren't among this design's timed runs.", "check_against_measurements": {"summary": "The work of adhesion was compared with published wetting, mostly read at second hand (Harding 1970, Ogino 1973, Li 1992, Gladkikh 2015, and others). Nearly all is of liquid drops, whose works were divided by 0.78, the median ratio of the liquids' measured tensions to the calculated surface energies. On 46 pairs, changes were 0.73 J/m² off, against 0.84 for predicting none, but changes of substrate alone were no better than predicting none, and Fe, Co and Ni on silica came out about 1 J/m² too low. So the least change is supported only for a change of metal. A single contact angle, fitted to all pairs, does better, at 0.60. Pairs that reacted in the laboratory were left out, though some are allowed here, such as Ti on MgO. The angle was not scored, and the height and the barrier are unchecked. Three pairs that were found later, on Y₂O₃ and BaTiO₃, were missed by 0.4 to 0.6 J/m², and leave those figures nearly as they are. Only 16 of the listed crystals were compared, so the rest are unchecked, as are films of Sb, Bi and compounds.", "properties": {"work of adhesion": {"bar": "missed, with an error in a change of 0.73 J/m² where at most 0.45 was allowed, and 73% of signs right where 80% were needed", "least_change_taken_as_resolved": "0.8 J/m²"}}, "failed": {"a work of adhesion's change between two substrates": "an error in a change of 0.68 J/m², against a bar of 0.45 and 0.60 for predicting no change"}}, "work_of_adhesion_J_per_m2": 1.81, "work_to_part_J_per_m2": 1.81, "work_to_part_before_sides_relax_J_per_m2": 2.24, "work_to_part_by_PET_MAD_J_per_m2": 1.49, "contact_angle_degrees": 109, "metal_surface_energy_J_per_m2": 2.67, "ceramic_surface_energy_mean_of_both_faces_J_per_m2": 1.89, "first_layer_above_highest_ceramic_atom_angstrom": 2.27, "first_layer_to_nearest_ceramic_atom": {"Rh–Ca": {"least_angstrom": 2.61, "mean_angstrom": 3.06}, "Rh–O": {"least_angstrom": 2.12, "mean_angstrom": 2.95}}, "area_angstrom2": 64.6, "film_principal_strains": [0.0302, 0.0094], "angle_as_laid_between_film_shortest_in_plane_bond_and_face_shortest_repeat_degrees": 0.0, "k_mesh": [5, 2, 1], "electron_barrier_with_HSE06_edges_eV": 2.5, "ceramic_HSE06_gap_on_its_mesh_eV": 5.31, "barrier_range_over_the_middle_atoms_eV": 0.57, "barrier_definition": "The bulk's HSE06 conduction edge, lined up on the electrostatic potential at the slab's middle atoms, less the slab's r²SCAN+rVV10 Fermi level. The range is the span of those atoms' line-ups. That span is between single sites of a thin, relaxed slab, and isn't the mean's error. In 101 test designs the innermost atoms alone moved the mean by at most about 0.25 eV.", "bulk_HSE06_and_r2SCAN_edges_seconds_on_16_CPUs": 8, "structure_relaxed_by_PET_MAD": {"cell_angstrom": [[0.0, 4.78, 0.0], [-13.519, 0.0, 0.0], [0.0, 0.0, 26.467]], "elements": ["Ca", "Ca", "Ca", "Ca", "O", "O", "O", "O", "Ca", "Ca", "Ca", "Ca", "O", "O", "O", "O", "Ca", "Ca", "Ca", "Ca", "O", "O", "O", "O", "Ca", "Ca", "Ca", "Ca", "O", "O", "O", "O", "Ca", "Ca", "Ca", "Ca", "O", "O", "O", "O", "Rh", "Rh", "Rh", "Rh", "Rh", "Rh", "Rh", "Rh", "Rh", "Rh", "Rh", "Rh", "Rh", "Rh", "Rh", "Rh", "Rh", "Rh", "Rh", "Rh", "Rh", "Rh", "Rh", "Rh", "Rh", "Rh", "Rh", "Rh", "Rh", "Rh", "Rh", "Rh", "Rh", "Rh", "Rh", "Rh", "Rh", "Rh", "Rh", "Rh"], "positions_angstrom": [[-8.452, 2.391, 5.5], [-5.073, 2.391, 5.5], [-1.693, 2.391, 5.5], [-11.832, 2.391, 5.5], [-8.449, 4.779, 5.531], [-5.069, 4.779, 5.531], [-1.689, 4.779, 5.531], [-11.828, 4.779, 5.531], [-10.138, 4.778, 7.042], [-6.759, 4.778, 7.042], [-3.379, 4.778, 7.042], [-13.518, 4.778, 7.042], [-10.14, 2.39, 7.043], [-6.76, 2.39, 7.043], [-3.38, 2.39, 7.043], [-0.001, 2.39, 7.043], [-8.45, 2.39, 8.796], [-5.07, 2.39, 8.796], [-1.69, 2.39, 8.796], [-11.829, 2.39, 8.796], [-8.45, 0.0, 8.796], [-5.07, 0.0, 8.796], [-1.69, 0.0, 8.796], [-11.829, 0.0, 8.796], [-10.101, 0.004, 10.505], [-6.762, 0.004, 10.474], [-3.419, 0.003, 10.509], [-13.518, 0.002, 10.572], [-10.116, 2.394, 10.465], [-6.762, 2.394, 10.442], [-3.406, 2.393, 10.468], [-0.0, 2.393, 10.521], [-8.407, 2.396, 12.072], [-5.118, 2.397, 12.07], [-1.748, 2.394, 12.083], [-11.768, 2.394, 12.082], [-8.381, 4.787, 12.108], [-5.152, 4.787, 12.108], [-1.815, 4.785, 12.162], [-11.711, 4.787, 12.154], [-1.338, 7.134, 14.683], [-0.025, 4.751, 14.509], [-3.996, 7.132, 14.576], [-2.648, 4.736, 14.239], [-6.781, 7.146, 14.543], [-5.394, 4.775, 14.217], [-9.574, 7.135, 14.572], [-8.171, 4.777, 14.219], [-12.24, 7.134, 14.677], [-10.92, 4.741, 14.227], [-1.394, 4.016, 16.652], [-0.028, 6.354, 16.732], [-4.079, 4.042, 16.548], [-2.748, 6.362, 16.693], [-6.786, 4.036, 16.537], [-5.438, 6.376, 16.637], [-9.494, 4.04, 16.548], [-8.137, 6.375, 16.634], [-12.181, 4.018, 16.647], [-10.828, 6.362, 16.688], [-1.38, 5.573, 18.78], [-0.028, 3.183, 18.78], [-4.084, 5.573, 18.78], [-2.732, 3.183, 18.78], [-6.787, 5.573, 18.78], [-5.435, 3.183, 18.78], [-9.491, 5.573, 18.78], [-8.139, 3.183, 18.78], [-12.195, 5.573, 18.78], [-10.843, 3.183, 18.78], [-1.38, 7.166, 20.967], [-0.028, 4.777, 20.967], [-4.084, 7.166, 20.967], [-2.732, 4.777, 20.967], [-6.787, 7.166, 20.967], [-5.436, 4.777, 20.967], [-9.491, 7.166, 20.967], [-8.139, 4.777, 20.967], [-12.195, 7.166, 20.967], [-10.843, 4.777, 20.967]]}, "structure_relaxed_by_DFT": {"cell_angstrom": [[0.0, 4.78, 0.0], [-13.519, 0.0, 0.0], [0.0, 0.0, 26.467]], "elements": ["Ca", "Ca", "Ca", "Ca", "O", "O", "O", "O", "Ca", "Ca", "Ca", "Ca", "O", "O", "O", "O", "Ca", "Ca", "Ca", "Ca", "O", "O", "O", "O", "Ca", "Ca", "Ca", "Ca", "O", "O", "O", "O", "Ca", "Ca", "Ca", "Ca", "O", "O", "O", "O", "Rh", "Rh", "Rh", "Rh", "Rh", "Rh", "Rh", "Rh", "Rh", "Rh", "Rh", "Rh", "Rh", "Rh", "Rh", "Rh", "Rh", "Rh", "Rh", "Rh", "Rh", "Rh", "Rh", "Rh", "Rh", "Rh", "Rh", "Rh", "Rh", "Rh", "Rh", "Rh", "Rh", "Rh", "Rh", "Rh", "Rh", "Rh", "Rh", "Rh"], "positions_angstrom": [[-8.452, 2.391, 5.5], [-5.073, 2.391, 5.5], [-1.693, 2.391, 5.5], [-11.832, 2.391, 5.5], [-8.449, 4.779, 5.531], [-5.069, 4.779, 5.531], [-1.689, 4.779, 5.531], [-11.828, 4.779, 5.531], [-10.138, 4.778, 7.042], [-6.759, 4.778, 7.042], [-3.379, 4.778, 7.042], [-13.518, 4.778, 7.042], [-10.14, 2.39, 7.043], [-6.76, 2.39, 7.043], [-3.38, 2.39, 7.043], [-0.001, 2.39, 7.043], [-8.45, 2.39, 8.796], [-5.07, 2.39, 8.796], [-1.69, 2.39, 8.796], [-11.829, 2.39, 8.796], [-8.45, 0.0, 8.796], [-5.07, 0.0, 8.796], [-1.69, 0.0, 8.796], [-11.829, 0.0, 8.796], [-10.106, 0.002, 10.494], [-6.763, 0.002, 10.469], [-3.418, 0.003, 10.496], [-13.521, 0.003, 10.549], [-10.119, 2.392, 10.458], [-6.762, 2.392, 10.438], [-3.404, 2.392, 10.46], [-0.002, 2.392, 10.506], [-8.412, 2.392, 12.052], [-5.115, 2.393, 12.051], [-1.749, 2.398, 12.054], [-11.773, 2.396, 12.054], [-8.39, 4.784, 12.098], [-5.141, 4.784, 12.1], [-1.807, 4.784, 12.146], [-11.719, 4.784, 12.141], [-1.333, 7.158, 14.63], [-0.023, 4.788, 14.485], [-3.998, 7.168, 14.536], [-2.635, 4.772, 14.22], [-6.779, 7.168, 14.501], [-5.381, 4.783, 14.211], [-9.564, 7.168, 14.532], [-8.178, 4.783, 14.211], [-12.234, 7.159, 14.627], [-10.927, 4.771, 14.218], [-1.389, 4.0, 16.623], [-0.023, 6.343, 16.687], [-4.084, 4.024, 16.529], [-2.738, 6.334, 16.636], [-6.783, 4.016, 16.504], [-5.434, 6.365, 16.59], [-9.482, 4.024, 16.526], [-8.132, 6.366, 16.589], [-12.177, 4.001, 16.621], [-10.827, 6.335, 16.633], [-1.376, 5.56, 18.723], [-0.024, 3.171, 18.723], [-4.08, 5.56, 18.723], [-2.728, 3.171, 18.723], [-6.783, 5.56, 18.723], [-5.431, 3.171, 18.723], [-9.487, 5.56, 18.723], [-8.135, 3.171, 18.723], [-12.191, 5.56, 18.723], [-10.839, 3.171, 18.723], [-1.376, 7.154, 20.91], [-0.024, 4.764, 20.91], [-4.08, 7.154, 20.91], [-2.728, 4.764, 20.91], [-6.783, 7.154, 20.91], [-5.432, 4.764, 20.91], [-9.487, 7.154, 20.91], [-8.135, 4.764, 20.91], [-12.191, 7.154, 20.91], [-10.839, 4.764, 20.91]]}, "run_times": ["search of a film's placings with PET-MAD (80 atoms): 47 s on 16 vCPUs (AMD EPYC).", "r²SCAN+rVV10 relaxation of a slab, 5 runs (40 to 80 atoms): 26 to 111 s each on 16 vCPUs (AMD EPYC).", "r²SCAN+rVV10 levels of a slab (80 atoms): 79 s on 16 vCPUs (AMD EPYC)."]}